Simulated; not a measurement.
{"formula": "KSmP2S6", "space_group": "P2_1", "property": "piezoelectric response", "method": {"name": "r²SCAN, from the Berry phases and stresses of strained cells, the Born charges and the vibrations at Γ, at 0 K", "program": "our DFT code", "known_error": "In our tests of r²SCAN on three crystals like wurtzite, d₃₃ was 2 to 20% from the measured one, and a soft crystal's coefficients, or those whose electrons' and atoms' parts largely cancel, can be much further off; none of those tests used our PAW files with 4f in the core."}, "notes": ["The coefficients are the independent ones of one domain, in Voigt's notation, with x along a and y in the plane of a and b. e is for a held strain, and d for a free crystal. Both change sign in the inverted crystal.", "The remaining notes are on the crystal's structure and ground state.", "Sm is calculated as trivalent, with its 4f electrons held in the core, so their moment and levels are left out. Its PAW file is pslibrary's, regenerated with an added f projector that was set by agreement with VASP.", "Sm's empty 4f level may really lie below the conduction band, and narrow the gap.", "The gap in r²SCAN is usually too narrow, unless a real 4f level lies inside it."], "structure": {"cell": {"a": 6.544, "b": 7.438, "c": 10.055, "beta": 92.9}, "sites": [["K", "2a", 0.1908, 0, 0.5008], ["Sm", "2a", 0.2866, 0.2254, 0.9972], ["P", "2a", 0.1729, 0.714, 0.8298], ["P", "2a", 0.3002, 0.4917, 0.7098], ["S", "2a", 0.0953, 0.2999, 0.2512], ["S", "2a", 0.0974, 0.2919, 0.7318], ["S", "2a", 0.1344, 0.5992, 0.0124], ["S", "2a", 0.3322, 0.5789, 0.5268], ["S", "2a", 0.3986, 0.9059, 0.8344], ["S", "2a", 0.4445, 0.923, 0.1728]], "relaxed_in": "r²SCAN", "starting_structure": "a calculated one from the Open Quantum Materials Database"}, "values": {"largest_longitudinal_e_C_per_m2": 0.16, "largest_longitudinal_d_pC_per_N": 5.5, "largest_shear_d_pC_per_N": 9.4, "size_of_hydrostatic_d_pC_per_N": 4.9, "largest_longitudinal_g_mV_m_per_N": 75.9, "largest_thickness_coupling_k2_percent": 0.9, "largest_shear_thickness_coupling_k2_percent": 1.1, "largest_clamped_film_e31f_C_per_m2": 0.19, "largest_harvesting_figure_GPa": 0.51, "e_C_per_m2": {"e14": -0.05, "e16": 0.08, "e21": 0.17, "e22": 0.03, "e23": 0.04, "e25": -0.07, "e34": 0.1, "e36": 0.01}, "d_pC_per_N": {"d14": -3.4, "d16": 4.9, "d21": 3.2, "d22": -1.2, "d23": 2.8, "d25": -9.4, "d34": 5.8, "d36": 0.0}, "elastic_constants_GPa": {"C11": 47.6, "C12": 16.9, "C13": 12.9, "C22": 43.4, "C23": 14.9, "C33": 28.2, "C44": 17.2, "C55": 9.9, "C66": 17.7, "C15": 0.2, "C25": 1.7, "C35": 7.0, "C46": 2.0}}, "ground_state": {"method": "r²SCAN", "program": "our DFT code", "energy_above_hull_meV_per_atom": 0, "magnetic_order_without_4f_moments": "none"}, "notes_on_the_results": {"notes": ["The longitudinal e is largest in size along (x, y, z) = (−0.66, 0.60, 0.45), at +0.16 C/m². Of that, −0.03 comes from the electrons with the atoms held, and +0.19 from the atoms' shifts.", "A plate's most nearly longitudinal thickness vibration has a coupling k² of up to 0.9%, with the plate's normal along (x, y, z) = (−0.53, 0.50, 0.68). Along it, the static permittivity with the cell held is 8.0, and the stiffness against stretching is 33 GPa. A shear thickness vibration's k² is up to 1.1%, with the normal along (x, y, z) = (−0.51, 0.00, 0.86). Its motion is along (x, y, z) = (0.00, 1.00, 0.00), with an e of 0.11 C/m² in size and a stiffness at zero field of 15.6 GPa. The static permittivity along that normal is 7.8.", "In a film that its substrate holds in the plane, the transverse coefficient e₃₁,f, which is the charge on its faces for a stretch in the plane, is up to 0.19 C/m² in size, with the film's normal along b. With that normal, e₃₁,f is +0.19 C/m² for a stretch along (x, y, z) = (0.91, 0.00, −0.42), against −0.01 for one across that. Of the +0.19, −0.01 comes from the electrons with the atoms held, and +0.20 from the atoms' shifts. The harvesting figure e₃₁,f²/ε is up to 0.51 GPa, with the normal along b, where the film's relative permittivity is 8.1.", "In size, the largest longitudinal d is 5.5 pC/N, along (x, y, z) = (−0.56, −0.56, 0.61). The largest voltage coefficient g of a plate with electrodes on its faces, which is d over the free crystal's permittivity, both along its normal, is 75.9 mV m/N, along (x, y, z) = (−0.55, −0.55, 0.63). The largest shear coefficient of any cut is 9.4 pC/N in size, with the field along b, and the shear in the plane normal to the field. The hydrostatic coefficient, which is the polarisation that an equal pressure on all sides gives, is 4.9 pC/N in size. The least principal strain coefficient for a field along the polar axis is too unsure to count as a result, since a small error in the forces would change it by more than a quarter. The smaller entries of d are as uncertain, though the largest is firm.", "Those oversensitive figures came out as follows: the least principal strain coefficient −1.7 pC/N."]}, "run_times": {"this_property": ["Our DFT code, r²SCAN DFPT Γ-point phonons, permittivity and Born charges with their ground state (20 atoms, 36 k-points, 144-point k-mesh for the field's response in a reduced basis): 12 min on 16 vCPUs (AMD EPYC).", "Our DFT code, r²SCAN single point with Berry-phase polarisation, 5 runs (20 atoms, 48 k-points): 48 s to 2.2 min each on 4 vCPUs (Intel Xeon), summing to 7.7 min.", "Our DFT code, r²SCAN single point with Berry-phase polarisation, 4 runs (20 atoms, 48 k-points): 14 to 25 s each on 16 vCPUs, summing to 70 s.", "Together these used 4.1 vCPU-hours."]}}